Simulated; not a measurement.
{"material": "amorphous SiO₂/largely crystalline HfO₂ with an oxide layer of 75% Yb and 25% Sr", "family": "dipole layers between amorphous silica and largely crystalline hafnia", "design": {"dopant": "Yb", "codopant": "Sr", "share": 25}, "added_cations_1e14_per_cm2": {"Sr": 1.81, "Yb": 5.44}, "method": "Learned potentials made this structure. NEP89 quenched the two films, and PET-MAD relaxed them, and then, with every mass set to 25 u, melted the middle of the stack at 5000 K, held it at 3200 K for 4.5 ps, cooled it to 1400 K in 9 ps and then to 100 K, and relaxed it. r²SCAN in VASP at 420 eV (PAW, Γ point, dipole correction) then relaxed it for up to 12 steps, towards 0.12 eV/Å. Atoms tagged 0 stayed where the potentials put them, and those tagged 2 moved as one body. A threshold shift is the vacuum step of a blank, which is the same stack with a layer of HfO₂, less this stack's. The learned potential is poor for open 4f shells, so it melted Lu in place of Yb, and only the DFT relaxation tells the two apart. There Yb is trivalent, with its 4f electrons held in the core, so their levels are left out of the gap. Our DFT code has no PAW file of Eu, Gd or Yb with 4f in the core, so VASP calculated these cells. The undoped ones are our DFT code's.", "check_against_measurements": "This method missed its check: for six elements, differences between mean shifts were 0.32 V off, where 0.25 was allowed and predicting no change gives 0.44. That supports a large change's direction, and not its size. The other quantities are unchecked. Measured with Sr alone, in other stacks: the most negative of five caps of unknown dose (Kirsch et al., Applied Physics Letters, 2008), whose shifts were 0.25 to 0.6 V in size (Sivasubramani et al., VLSI Symposium 2007). No measured shift was compared for Yb.", "limits": "There is no silicon channel, gate metal or fixed charge, and the layer was put at the interface by hand. The potentials have no explicit long-range electrostatics. PET-MAD's energies favour large dipoles more than r²SCAN's do, so it probably exaggerates differences between layers. The slab's free faces can set its gap. The melt's height is fixed by an assumed volume for each oxide, which the added thickness mostly repeats.", "note": "This is one small glass. Its step scatters from glass to glass by 0.6 to 1.2 V, depending on the layer, so only the mean of many is a prediction. A state's shares are of its weight inside VASP's PAW spheres, and another division would give other shares.", "zero_of_the_shifts": "The blank only adds HfO₂ to HfO₂, which should shift nothing, yet its vacuum step lies 0.26 ± 0.05 V from that of the stack with no layer, for an unknown cause. So the zero of these shifts is unsure by about that much, and those from the blank were mostly more negative than the measured ones.", "threshold_shift_of_all_cells_V": {"mean": -0.468, "standard_error": 0.078, "cells": 127, "mean_from_the_stack_with_no_layer": -0.205}, "r2SCAN": {"vacuum_step_hafnia_less_silica_eV": -1.958, "slab_gap_eV": 3.364, "highest_filled_state_shares": {"Si": 0.0, "O": 0.91, "Hf": 0.01, "Yb": 0.07, "Sr": 0.01}, "lowest_empty_state_shares": {"Si": 0.0, "O": 0.14, "Hf": 0.86, "Yb": 0.0, "Sr": 0.0}, "threshold_shift_V": 0.264, "largest_force_left_eV_per_angstrom": 0.408, "dopants": {"Sr": {"effective_coordination_number": 5.15, "oxygen_bond_angstrom": 2.545, "share_of_its_oxygens_on_Si": 0.85, "share_of_its_oxygens_on_Hf": 0.23}, "Yb": {"effective_coordination_number": 4.9, "oxygen_bond_angstrom": 2.169, "share_of_its_oxygens_on_Si": 0.42, "share_of_its_oxygens_on_Hf": 0.58}}, "Si_O_Si_bridges": 40, "oxygens_on_one_Si": 16, "O_O_bonds": 0}, "structure_from_the_learned_potentials": {"cell_angstrom": [10.5, 10.5, 29.0], "elements": "Si O O O O O Si O O O O O Si Si O Si O O O Si O O O Si O Si Si Si O O Si Si O Si Si Si O O O Si Si O Si O O Si O O O O O Si O Si O O O O Si O Si O Si O O O O O O O O O O O O O O O Hf Hf O O O O O Hf Hf Hf Hf O O O O O O O Hf O Hf Hf O Hf O Hf Hf O O O O O Hf O O O O O O Hf O O O Hf O O Hf Hf O Hf O O Hf O Hf Hf O Hf O O O O O O Hf Hf Yb Sr O O O Yb Yb Yb O O Yb O O O O O O Sr Yb", "tags": "1101111100111111100001001000011101100010000010000010101010100010111001111112221212212121112122112122222122211121121221121211111222122122111222111111111111111111111", "positions_angstrom": [[10.352, 2.608, 11.348], [1.455, 7.836, 12.204], [5.498, 1.942, 7.654], [3.717, 6.73, 13.222], [2.3, 2.413, 16.406], [3.285, 8.716, 9.141], [2.679, 7.205, 9.144], [9.735, 1.479, 12.276], [8.62, 5.064, 6.555], [3.021, 6.167, 7.861], [2.84, 3.608, 14.115], [9.396, 3.869, 10.987], [4.471, 9.657, 9.756], [5.72, 3.061, 11.897], [4.135, 3.66, 11.894], [7.857, 5.51, 18.759], [6.692, 4.09, 11.039], [2.45, 4.68, 5.652], [6.457, 4.384, 7.883], [3.416, 8.642, 6.116], [3.221, 0.674, 7.294], [8.165, 5.574, 9.198], [1.993, 8.897, 6.911], [6.089, 3.212, 6.832], [6.929, 7.417, 13.51], [8.752, 9.887, 7.177], [2.376, 6.126, 6.346], [6.188, 8.374, 7.666], [5.011, 3.895, 5.829], [4.071, 0.811, 9.506], [2.589, 6.626, 12.103], [2.064, 3.83, 15.554], [9.232, 0.253, 5.877], [8.109, 4.865, 10.692], [0.54, 8.044, 13.623], [0.744, 7.982, 7.438], [3.233, 3.182, 7.647], [9.786, 8.64, 7.349], [1.074, 7.532, 8.966], [7.53, 5.58, 7.67], [8.826, 3.444, 6.456], [0.48, 1.343, 7.495], [0.002, 1.269, 5.935], [3.533, 9.895, 5.085], [3.108, 6.574, 10.542], [3.462, 3.5, 6.048], [7.404, 2.807, 5.984], [4.726, 8.61, 7.049], [8.807, 0.345, 8.496], [3.287, 2.171, 5.141], [9.5, 3.17, 18.023], [3.953, 1.818, 8.196], [1.432, 2.782, 11.828], [2.821, 0.724, 5.688], [1.888, 5.168, 12.225], [9.991, 2.781, 5.528], [5.786, 1.548, 11.507], [9.069, 2.975, 7.998], [8.297, 6.567, 13.251], [6.768, 6.92, 7.248], [9.789, 1.638, 8.555], [0.836, 6.633, 6.508], [2.593, 3.741, 12.51], [7.237, 9.408, 7.003], [4.281, 9.5, 11.323], [0.076, 1.808, 9.93], [1.21, 7.135, 14.704], [3.229, 7.18, 5.434], [1.272, 0.677, 5.174], [8.26, 6.104, 11.695], [0.484, 9.668, 13.785], [5.882, 8.972, 9.18], [4.134, 5.487, 20.105], [9.131, 5.497, 19.953], [1.505, 6.768, 18.874], [10.078, 5.49, 23.866], [2.021, 5.496, 23.905], [7.589, 3.748, 22.097], [4.861, 0.229, 19.783], [0.873, 0.24, 23.486], [9.515, 7.826, 18.066], [10.116, 3.74, 21.908], [2.022, 8.989, 23.905], [3.947, 7.26, 18.131], [4.823, 5.502, 23.847], [10.272, 0.264, 19.716], [3.454, 8.994, 22.37], [10.336, 3.566, 19.775], [2.355, 2.01, 18.473], [3.73, 8.97, 20.248], [4.824, 2.001, 23.848], [8.886, 9.016, 20.292], [10.115, 7.242, 21.909], [4.864, 7.246, 21.888], [8.658, 0.294, 18.326], [3.688, 0.395, 18.213], [8.706, 5.498, 22.393], [0.528, 4.102, 15.384], [8.706, 1.998, 22.392], [0.874, 7.242, 23.487], [7.591, 7.25, 22.097], [6.114, 0.25, 23.48], [4.823, 8.999, 23.844], [2.904, 5.437, 18.258], [0.875, 3.741, 23.487], [2.335, 0.242, 22.087], [4.863, 3.745, 21.892], [1.092, 0.416, 18.149], [4.421, 9.192, 14.477], [0.972, 1.934, 20.083], [6.116, 3.749, 23.48], [8.911, 2.048, 20.28], [3.994, 3.61, 18.233], [7.263, 5.499, 23.91], [1.521, 4.029, 18.8], [2.338, 3.745, 22.09], [10.078, 8.998, 23.864], [6.204, 8.55, 15.003], [6.158, 1.753, 19.506], [2.025, 1.991, 23.905], [3.687, 2.014, 20.269], [6.116, 7.249, 23.477], [6.117, 9.218, 19.375], [5.312, 6.995, 15.744], [5.063, 7.429, 19.731], [6.689, 1.84, 14.956], [7.001, 2.78, 16.7], [3.455, 1.994, 22.373], [7.266, 2.001, 23.915], [7.588, 0.251, 22.098], [5.113, 3.549, 19.8], [7.263, 9.001, 23.911], [3.454, 5.497, 22.372], [7.884, 8.872, 18.321], [2.335, 7.245, 22.086], [8.706, 9.0, 22.391], [2.981, 0.79, 13.295], [2.82, 5.159, 16.251], [7.226, 9.227, 16.535], [4.862, 0.248, 21.891], [10.083, 1.991, 23.861], [10.114, 0.238, 21.906], [10.367, 7.458, 19.767], [7.825, 2.144, 18.378], [2.355, 9.023, 18.345], [1.721, 10.394, 11.625], [0.931, 9.123, 20.01], [8.259, 5.305, 14.241], [7.043, 10.492, 13.956], [9.05, 4.062, 15.816], [2.992, 0.452, 15.359], [3.211, 7.446, 15.304], [6.958, 6.848, 19.087], [8.323, 5.448, 17.271], [4.921, 0.176, 12.898], [6.208, 3.14, 13.492], [4.94, 1.148, 15.309], [6.974, 4.19, 19.213], [2.45, 9.124, 16.304], [8.771, 1.943, 15.008], [9.473, 7.674, 13.367], [5.522, 5.375, 14.096], [9.183, 0.322, 13.843]]}, "structure_after_r2SCAN": {"cell_angstrom": [10.5, 10.5, 29.0], "elements": "Si O O O O O Si O O O O O Si Si O Si O O O Si O O O Si O Si Si Si O O Si Si O Si Si Si O O O Si Si O Si O O Si O O O O O Si O Si O O O O Si O Si O Si O O O O O O O O O O O O O O O Hf Hf O O O O O Hf Hf Hf Hf O O O O O O O Hf O Hf Hf O Hf O Hf Hf O O O O O Hf O O O O O O Hf O O O Hf O O Hf Hf O Hf O O Hf O Hf Hf O Hf O O O O O O Hf Hf Yb Sr O O O Yb Yb Yb O O Yb O O O O O O Sr Yb", "tags": "1101111100111111100001001000011101100010000010000010101010100010111001111112221212212121112122112122222122211121121221121211111222122122111222111111111111111111111", "positions_angstrom": [[10.419, 2.825, 11.324], [1.628, 8.13, 12.174], [5.498, 1.942, 7.654], [3.862, 7.041, 13.228], [2.525, 2.923, 16.48], [3.287, 8.756, 9.154], [2.697, 7.23, 9.144], [9.859, 1.776, 12.372], [8.62, 5.064, 6.555], [3.021, 6.167, 7.861], [2.906, 3.902, 14.146], [9.456, 4.08, 10.972], [4.482, 9.678, 9.748], [5.746, 3.378, 11.929], [4.174, 3.968, 11.881], [8.018, 6.122, 18.769], [6.759, 4.466, 11.207], [2.45, 4.68, 5.652], [6.457, 4.384, 7.883], [3.416, 8.642, 6.116], [3.221, 0.674, 7.294], [8.168, 5.673, 9.186], [1.993, 8.897, 6.911], [6.089, 3.212, 6.832], [7.139, 7.819, 13.486], [8.752, 9.887, 7.177], [2.376, 6.126, 6.346], [6.188, 8.374, 7.666], [5.011, 3.895, 5.829], [4.053, 0.841, 9.525], [2.717, 6.878, 12.123], [2.214, 4.299, 15.594], [9.232, 0.253, 5.877], [8.197, 5.118, 10.731], [0.738, 8.398, 13.586], [0.744, 7.982, 7.438], [3.233, 3.182, 7.647], [9.786, 8.64, 7.349], [1.09, 7.533, 8.965], [7.53, 5.58, 7.67], [8.826, 3.444, 6.456], [0.48, 1.343, 7.495], [0.002, 1.269, 5.935], [3.533, 9.895, 5.085], [3.184, 6.657, 10.553], [3.462, 3.5, 6.048], [7.404, 2.807, 5.984], [4.726, 8.61, 7.049], [8.807, 0.345, 8.496], [3.287, 2.171, 5.141], [9.662, 3.759, 18.068], [3.953, 1.818, 8.196], [1.524, 3.065, 11.762], [2.821, 0.724, 5.688], [1.938, 5.466, 12.346], [9.991, 2.781, 5.528], [5.879, 1.912, 11.386], [9.069, 2.975, 7.998], [8.472, 6.911, 13.21], [6.768, 6.92, 7.248], [9.789, 1.638, 8.555], [0.836, 6.633, 6.508], [2.655, 4.027, 12.532], [7.237, 9.408, 7.003], [4.392, 9.608, 11.333], [0.047, 1.908, 9.95], [1.433, 7.598, 14.736], [3.229, 7.18, 5.434], [1.272, 0.677, 5.174], [8.456, 6.408, 11.661], [0.676, 10.024, 13.682], [5.885, 8.986, 9.176], [4.293, 6.106, 20.122], [9.276, 6.109, 19.983], [1.658, 7.313, 18.948], [10.263, 6.12, 23.876], [2.206, 6.126, 23.915], [7.774, 4.378, 22.107], [5.03, 0.84, 19.801], [1.058, 0.871, 23.496], [9.691, 8.441, 18.12], [10.301, 4.37, 21.919], [2.207, 9.62, 23.915], [4.083, 7.835, 18.128], [5.008, 6.132, 23.857], [10.419, 0.869, 19.732], [3.639, 9.625, 22.381], [10.505, 4.176, 19.791], [2.498, 2.583, 18.515], [3.908, 9.578, 20.27], [5.009, 2.632, 23.859], [9.04, 9.637, 20.323], [10.3, 7.872, 21.919], [5.049, 7.877, 21.898], [8.762, 0.902, 18.379], [3.794, 0.975, 18.3], [8.891, 6.128, 22.403], [0.667, 4.552, 15.47], [8.891, 2.628, 22.403], [1.059, 7.873, 23.498], [7.776, 7.88, 22.108], [6.299, 0.88, 23.491], [5.008, 9.629, 23.855], [3.056, 6.005, 18.261], [1.06, 4.372, 23.498], [2.52, 0.872, 22.097], [5.048, 4.375, 21.902], [1.215, 1.013, 18.18], [4.689, 9.623, 14.471], [1.114, 2.537, 20.106], [6.301, 4.379, 23.49], [9.07, 2.677, 20.309], [4.168, 4.225, 18.264], [7.448, 6.13, 23.92], [1.696, 4.606, 18.83], [2.523, 4.375, 22.1], [10.264, 9.628, 23.875], [6.457, 8.954, 15.018], [6.302, 2.373, 19.513], [2.21, 2.621, 23.915], [3.857, 2.638, 20.297], [6.301, 7.88, 23.487], [6.233, 9.831, 19.286], [5.52, 7.432, 15.745], [5.203, 8.04, 19.717], [6.867, 2.215, 15.054], [7.246, 3.381, 16.692], [3.64, 2.625, 22.383], [7.451, 2.631, 23.925], [7.772, 0.881, 22.109], [5.275, 4.168, 19.82], [7.448, 9.631, 23.921], [3.639, 6.127, 22.383], [8.051, 9.476, 18.333], [2.52, 7.875, 22.096], [8.89, 9.631, 22.402], [3.43, 1.214, 13.279], [2.979, 5.641, 16.262], [7.576, 9.643, 16.476], [5.047, 0.878, 21.902], [10.268, 2.622, 23.872], [10.299, 0.868, 21.916], [10.549, 8.065, 19.795], [7.97, 2.756, 18.414], [2.502, 9.633, 18.346], [1.971, 10.783, 11.688], [1.087, 9.733, 20.026], [8.363, 5.649, 14.212], [7.187, 10.904, 13.948], [9.173, 4.526, 15.879], [3.406, 0.968, 15.39], [3.428, 7.961, 15.292], [7.108, 7.462, 19.101], [8.504, 6.028, 17.284], [5.246, 0.383, 12.714], [6.14, 3.363, 13.553], [5.354, 1.403, 15.862], [7.126, 4.801, 19.225], [2.713, 9.684, 16.303], [8.917, 2.31, 15.09], [9.687, 7.962, 13.365], [5.71, 5.741, 14.117], [9.343, 0.641, 13.97]]}, "run_times": ["melt and quench of 2 cells with the learned potential PET-MAD, 64 runs (163 atoms): 2,283 to 5,986 s each on 4 vCPUs (AMD EPYC, Intel Xeon).", "r²SCAN relaxation in VASP, 127 runs (163 atoms): 1,312 to 5,011 s each on 16 vCPUs (AMD EPYC, Intel Xeon).", "HSE06 single point in VASP, 4 runs (163 atoms): 970 to 1,998 s each on 16 vCPUs (AMD EPYC)."]}